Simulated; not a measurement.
{"formula": "MgRu2Sn", "space_group": "Fm-3m", "property": "Mössbauer parameters", "of": {"nucleus": "99Ru"}, "method": {"name": "r²SCAN", "program": "dft", "known_error": "In our tests its isomer shifts missed 11 measured ones by 0.06 mm/s on average, of a range of 1.9."}, "notes": ["The parameters are for atoms at rest. Velocities are for the γ ray of 89.4 keV.", "The hyperfine field rests on the calculated magnetic order, leaves out its orbital and dipolar parts, which can be as large, and isn't given as a value. In our tests on two oxides, with parallel spins, it was 0.9 and 2.9 times the measured one.", "The isomer shift is against Ru metal, from the density at the nucleus by a straight line that is fitted to the measured shifts of 11 sites. Four of those are complex ions, which we calculated in salts of our own choice.", "The values leave out spin–orbit coupling."], "caution": "The crystal's structure or ground state is in some doubt; see the notes after the results.", "values": {"sites": {"Ru": {"isomer_shift_mm_per_s": -0.65, "quadrupole_coupling_mm_per_s": 0, "contact_hyperfine_field_T": null}}}, "structure": {"cell": {"a": 6.289}, "sites": [["Mg", "4a", 0, 0, 0], ["Ru", "8c", 0.25, 0.25, 0.25], ["Sn", "4b", 0.5, 0.5, 0.5]], "relaxed_in": "r²SCAN", "starting_structure": "a calculated one from the Open Quantum Materials Database"}, "ground_state": {"method": "r²SCAN", "program": "dft", "energy_above_hull_meV_per_atom": 41, "magnetic_order": "ferromagnetic", "kind_of_order_is_decided_in_this_method": false}, "notes_on_the_results": {"notes": ["At Ru the calculation gives a contact hyperfine field of −4.5 T, counted as positive along the crystal's net spin moment.", "By Löwdin's projections, Ru's d orbitals hold 7.78 electrons. These counts move charge from anions to cations, so they compare only between sites with like neighbours, and to about 0.03 electron.", "The remaining notes are on the crystal's structure and ground state.", "The magnetic order is undecided, since the lowest states are too close to rank with confidence. DFT often gives a metal weak moments that the real one lacks, so this one's may not be real."]}, "run_times": {"this_property": ["r²SCAN single point with electric field gradients (4 atoms, 25×25×25 k-mesh, spin-polarised): 35 s on 16 vCPUs (AMD EPYC).", "r²SCAN single point with electric field gradients (4 atoms, 18×18×18 k-mesh, spin-polarised): 48 s on 4 vCPUs (AMD EPYC).", "r²SCAN single point (4 atoms, 15×15×15 k-mesh, spin-polarised): 35 s on 4 vCPUs (AMD EPYC).", "Together these used 15 vCPU-minutes."]}}